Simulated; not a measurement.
{"formula": "InAsF6", "space_group": "R-3", "property": "dielectric response", "method": {"name": "r²SCAN perturbation theory, at 0 K", "program": "dft", "known_error": "In our tests against measurements, in r²SCAN, electronic permittivities of main-group and closed-shell compounds were typically 4% too high (65 crystals)."}, "notes": ["The indices and the reflectance, at normal incidence, hold well below the gap and above the vibrations, and the polarisability is by Clausius and Mossotti's relation. A single permittivity is a mean over directions, and the single index and the reflectance follow from the mean electronic permittivity. The principal indices are listed lowest first, and the birefringence is their spread.", "Tensors have x along a and y in the plane of a and b, and a Born tensor is that of the atom at its site's listed position, with a row for each direction of the field.", "The listed frequencies are harmonic, at Γ and transverse, with each degenerate set given once. Stability away from Γ wasn't calculated.", "The remaining notes are on the crystal's structure and ground state.", "The gap of a halide in r²SCAN is typically 25 to 35% too narrow, by our tests."], "caution": "Some of these results are doubtful; see the notes after them.", "values": {"static_permittivity": null, "electronic_permittivity": 2.57, "ionic_permittivity": null, "refractive_index": 1.6, "principal_refractive_indices": [1.597, 1.597, 1.612], "birefringence": 0.015, "reflectance_below_the_gap": 0.054, "electronic_polarisability_Å3_per_formula_unit": 9.92, "static_permittivity_tensor": null, "electronic_permittivity_tensor": [[2.55, 0, 0], [0, 2.55, 0], [0, 0, 2.6]], "born_charges_e": [{"site": "In", "mean": 1.83, "tensor": [[1.83, -0.03, 0], [0.03, 1.83, 0], [0, 0, 1.83]]}, {"site": "As", "mean": 4.26, "tensor": [[4.06, 0.19, 0], [-0.19, 4.06, 0], [0, 0, 4.67]]}, {"site": "F", "mean": -1.02, "tensor": [[-0.63, 0.08, 0.05], [0.13, -1.33, -0.26], [0.05, -0.29, -1.08]]}], "infrared_active_frequencies_cm-1": [30, 53, 234, 235, 367, 370, 658, 659], "permittivity_that_each_adds": null, "other_optical_frequencies_cm-1": [70, 71, 352, 357, 549, 654], "highest_polar_longitudinal_frequency_cm-1": 714}, "structure": {"cell": {"a": 7.447, "c": 7.561}, "sites": [["In", "3a", 0, 0, 0], ["As", "3b", 0, 0, 0.5], ["F", "18f", 0.0593, 0.2128, 0.6344]], "relaxed_in": "r²SCAN", "starting_structure": "a calculated one from the Materials Project"}, "ground_state": {"method": "r²SCAN", "program": "dft", "energy_above_hull_meV_per_atom": 279, "magnetic_order": "none"}, "notes_on_the_results": {"notes": ["The static permittivity is too unsure to count as a result. It rests on a polar vibration so soft, at 30 cm⁻¹, that a small error in the forces would change it by more than a fifth. As calculated, the static permittivity would be 29.4 in the plane of a and b and 14.3 along c, with a mean of 24.4. The polar vibrations' mean frequency, weighted by what each adds and taken over inverse squares, is only roughly 33 cm⁻¹.", "The lowest optical vibration's kinetic energy is 62% In, 25% F and 13% As, and the highest one's 72% F and 28% As.", "The structure's symmetry forbids piezoelectricity."]}, "run_times": {"this_property": ["r²SCAN DFPT Γ-point phonons, permittivity and Born charges with their ground state (8 atoms, 81 k-points, further k-points of its own for the field's response): 23 s on 16 vCPUs (AMD EPYC)."]}}